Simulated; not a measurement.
{"formula": "NiC2O4", "space_group": "P2_1/c", "property": "magnetic ordering temperature, exchange couplings and magnons", "method": {"name": "r²SCAN+U (U = 2.4 eV on Ni) fit to collinear orders' energies, with a classical Monte Carlo", "program": "The DFT code and UppASD 6.0.2", "known_error": "On oxides and fluorides with a U it was mostly too low, and came within a quarter of the measured ordering temperature for 7 of 9 in our first test but only 1 of 11 in a second, where it gave 0.1 to 2 times the measured one, and it was far too high for a ferromagnetic iodide."}, "notes": ["The couplings are from the energies of collinear orders, with the relaxed crystal held. 21 runs were made, in cells of up to 28 atoms. The k-meshes have 36 to 72 points.", "The magnons are from linear spin-wave theory without anisotropy.", "The Curie–Weiss temperature is much rougher than an ordering temperature, and can have the wrong sign where couplings compete.", "A coupling's neighbours are the number of such pairs that an atom of its first site has, on average.", "With the same couplings, quantum spins S would have mean-field and Curie–Weiss temperatures (S + 1)/S times as large as these classical ones.", "With a U the couplings and magnons may still be too strong. Classical spins order too low, which can hide that in the temperature.", "The remaining notes are on the crystal's structure and ground state.", "In our tests on oxides of divalent Mn or Ni, the gap in r²SCAN with a U was mostly too narrow, by up to 1.8 eV.", "r²SCAN+U can choose the wrong magnetic order, or give one to a crystal that really has none."], "structure": {"cell": {"a": 5.306, "b": 4.984, "c": 6.007, "beta": 119.98}, "sites": [["Ni", "2a", 0, 0, 0], ["C", "4e", 0.4547, 0.122, 0.91], ["O", "4e", 0.197, 0.2074, 0.8194], ["O", "4e", 0.3572, 0.7195, 0.6331]], "relaxed_in": "r²SCAN+U (U = 2.4 eV on Ni)", "starting_structure": "a calculated one from the Materials Project"}, "values": {"neel_temperature_K": 50, "mean_field_temperature_K": 69, "curie_weiss_temperature_K": -67, "model_keeps_the_order": true, "magnon_bandwidth_meV": 18, "fastest_magnon_speed_km_per_s": 11, "slowest_magnon_speed_km_per_s": 5.4, "mean_spins_with_what_they_induce_μB": {"Ni": 2.0}, "chief_couplings": [{"pair": "Ni–Ni", "distance_Å": 3.9, "neighbours": 4, "spins": "opposed", "J_meV": -1.97}, {"pair": "Ni–Ni", "distance_Å": 4.98, "neighbours": 2, "spins": "parallel", "J_meV": -0.01}, {"pair": "Ni–Ni", "distance_Å": 5.24, "neighbours": 4, "spins": "parallel", "J_meV": 0.09}, {"pair": "Ni–Ni", "distance_Å": 5.31, "neighbours": 2, "spins": "opposed", "J_meV": -4.39}, {"pair": "Ni–Ni", "distance_Å": 5.69, "neighbours": 2, "spins": "opposed", "J_meV": 0.01}, {"pair": "Ni–Ni", "distance_Å": 6.01, "neighbours": 2, "spins": "parallel", "J_meV": -0.02}, {"pair": "Ni–Ni", "distance_Å": 7.56, "neighbours": 2, "spins": "opposed", "J_meV": -0.44}, {"pair": "Ni–Ni", "distance_Å": 7.81, "neighbours": 2, "spins": "parallel", "J_meV": 0.0}]}, "ground_state": {"method": "r²SCAN+U", "program": "dft", "energy_above_hull_meV_per_atom": 88, "magnetic_order": "antiferromagnetic"}, "notes_on_the_results": {"notes": ["They are fitted to E = −Σ J e·e over pairs of unit vectors, so a positive J favours parallel spins. There are 9 couplings, out to 7.8 Å, which take in those of longer bonds. Of the couplings, 1 is too small to tell from none, and taken as none. The fit has no separate term for 3 bonds within that reach. The fit misses the energies by 0.00 meV per spin, where those energies span 18 meV per spin.", "All of one atom's couplings add up to: Ni +17.8 meV. In such a sum each counts as positive where it favours this order. In the model, parallel spins lie 18 meV per spin above this order, with the structure held.", "In the model this order is stable against every small turn, so no spiral, canting or other order lies lower."]}, "run_times": {"this_property": ["r²SCAN+U single point, 19 runs (28 atoms, spin-polarised): from 6 s to 13 s (both of those: 36 k-points) on 16 vCPUs, summing to 2.9 min.", "r²SCAN+U single point, 2 runs (14 atoms, 72 k-points, spin-polarised): 12 to 15 s each on 4 vCPUs (AMD EPYC).", "UppASD, classical Heisenberg Monte Carlo temperature scan with the model's ground state and spin waves (4 spins and 40 couplings per cell, supercells of some thousands of spins): 26 s on 16 vCPUs (AMD EPYC).", "Together these used 55 vCPU-minutes."]}}